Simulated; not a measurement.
{"formula": "Ca2LaBiO6", "space_group": "R-3", "property": "refractive index and optical absorption", "method": {"name": "r²SCAN by independent particles, moved to HSE06's gap, without excitons, local fields, phonons or spin–orbit coupling", "program": "dft", "known_error": "In our tests on 54 crystals with direct gaps over 1.2 eV, it missed the refractive index measured below the gap by 3% on average, while Abbe numbers were about a quarter too high, and absorption near the edge was often only half the measured."}, "notes": ["If p, d or f levels of Bi form a band edge, spin–orbit coupling mixes them, which can brighten a weak or forbidden transition, though not one that parity forbids. r²SCAN misplaces the f levels of La, so the transitions from or to them are unreliable.", "The onsets share the error of HSE06's gap. In our tests on 150 semiconductors to which it gave 1 to 4 eV, HSE06 missed the measured gap by 0.3 eV on average, and was up to about 1 eV too narrow in ionic ones.", "The remaining notes are on the crystal's structure and ground state.", "The gap in r²SCAN is typically 20 to 30% too narrow, by our tests."], "values": {"refractive_index_at_long_wavelengths": 1.97, "electronic_permittivity": 3.89, "refractive_index_at_589_nm": 2.03, "refractive_index_at_589_nm_by_polarisation": {"across c": 2.03, "along c": 2.02}, "birefringence_at_long_wavelengths": 0.014, "birefringence_at_589_nm": 0.012, "abbe_number": 23, "onset_of_direct_absorption_at_1_per_μm_eV": 4.16, "onset_above_band_gap_eV": 0.25, "onset_of_direct_absorption_at_10_per_μm_eV": 4.22, "direct_absorption_at_589_nm_per_μm": 0, "efficiency_of_an_ideal_solar_cell_0.5_μm_thick_by_direct_absorption_percent": 0.0}, "structure": {"cell": {"a": 6.012, "c": 14.76}, "sites": [["Ca", "6c", 0, 0, 0.2837], ["La", "3a", 0, 0, 0], ["Bi", "3b", 0, 0, 0.5], ["O", "18f", 0.0223, 0.2892, 0.5874]], "relaxed_in": "r²SCAN", "starting_structure": "a calculated one from the Alexandria database"}, "ground_state": {"method": "r²SCAN", "program": "dft", "energy_above_hull_meV_per_atom": 71, "magnetic_order": "none"}, "notes_on_the_results": {"notes": ["Every transition is moved up by 1.02 eV, which makes the least direct gap 4.16 eV, as in HSE06. The band gap in HSE06 is 3.91 eV, and without phonons nothing is absorbed between the two.", "The transition across r²SCAN's least direct gap, at Γ, is weak: its Kane energy 2|p|²/m is 0.59 eV, as a mean over polarisations (0.00 across c and 1.8 along c). The first transition at that point whose mean Kane energy is 1 eV or more lies 0.13 eV higher. But absorption is strong just above that gap, so the transition across the least direct gap doesn't describe the edge.", "Up to 11 eV, the mean ε₂, smoothed by 0.1 eV, has peaks of 4.1 at 4.7 eV, 0.31 at 6.4 eV and 7.6 at 7.7 eV.", "The remaining notes are on the crystal's structure and ground state.", "The crystal lies 71 meV per atom above another structure of this formula, one from our own calculations in space group P2_1."]}, "run_times": {"this_property": ["HSE06 single point with band energies (10 atoms, 4×4×4 k-mesh, bands at 1 k-point): 14 s on 16 vCPUs (AMD EPYC).", "r²SCAN single point with independent-particle optics (10 atoms, 5×5×5 k-mesh, 96 bands, k·p interpolation between the k-points): 29 s on 4 vCPUs (AMD EPYC).", "r²SCAN single point with independent-particle optics (10 atoms, 5×5×5 k-mesh, 1 k-point for the optics, 39 empty bands): 10 s on 4 vCPUs (AMD EPYC).", "Together these used 6.3 vCPU-minutes."]}}